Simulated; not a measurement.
{"formula": "CaIn2O4", "space_group": "Fd-3m", "property": "electronic permittivity and Born charges", "method": {"name": "HSE06 perturbation theory, with the ions held, on the structure from r²SCAN", "program": "dft", "known_error": "In our tests of HSE06 on 19 crystals without moments, the electronic permittivity was typically 2% from the measured one, and at worst 35% too low."}, "notes": ["The indices and the reflectance, at normal incidence, hold well below the gap and above the vibrations, and the polarisability is by Clausius and Mossotti's relation.", "Tensors have x along a and y in the plane of a and b, and a Born tensor is that of the atom at its site's listed position, with a row for each direction of the field.", "The structure's stability wasn't tested in HSE06.", "The remaining notes are on the crystal's structure and ground state.", "The gap in r²SCAN is typically 20 to 30% too narrow, by our tests."], "caution": "The crystal's structure or ground state is in some doubt; see the notes after the results.", "structure": {"origin_choice": 2, "cell": {"a": 9.28}, "sites": [["Ca", "8a", 0.125, 0.125, 0.125], ["In", "16d", 0.5, 0.5, 0.5], ["O", "32e", 0.264, 0.264, 0.264]], "relaxed_in": "r²SCAN", "starting_structure": "a calculated one from the Materials Project"}, "values": {"electronic_permittivity": 3.51, "refractive_index": 1.87, "principal_refractive_indices": [1.874, 1.874, 1.874], "birefringence": 0.0, "reflectance_below_the_gap": 0.092, "electronic_polarisability_Å3_per_formula_unit": 10.9, "electronic_permittivity_tensor": [[3.51, 0, 0], [0, 3.51, 0], [0, 0, 3.51]], "born_charges_e": [{"site": "Ca", "mean": 2.4}, {"site": "In", "mean": 3.07, "tensor": [[3.07, 0.46, 0.46], [0.46, 3.07, 0.46], [0.46, 0.46, 3.07]]}, {"site": "O", "mean": -2.14, "tensor": [[-2.14, -0.06, -0.06], [-0.06, -2.14, -0.06], [-0.06, -0.06, -2.14]]}]}, "ground_state": {"method": "r²SCAN", "program": "dft", "energy_above_hull_meV_per_atom": 16, "magnetic_order": "none"}, "notes_on_the_results": {"notes": ["The remaining notes are on the crystal's structure and ground state.", "The crystal lies 16 meV per atom above another structure of this formula, one built by analogy with a form of SrIn₂O₄, in space group Pnma."]}, "run_times": {"this_property": ["HSE06 single point (14 atoms, 3×3×3 k-mesh): 14 s on 16 vCPUs (AMD EPYC).", "HSE06 DFPT permittivity and Born charges with their ground state (14 atoms, 3×3×3 k-mesh): 64 s on 16 vCPUs (AMD EPYC).", "Together these used 21 vCPU-minutes."]}}